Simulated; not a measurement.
{"formula": "NaBr·2H2O", "space_group": "P2_1/c", "property": "band gap under pressure", "method": {"name": "r²SCAN+rVV10, from cells of slightly less and more volume with the shape and atoms relaxed, at 0 K", "program": "dft", "known_error": "In our tests of r²SCAN on nine mostly stiff crystals without moments, the gap's dE/d ln V was on average 1.0 eV from the measured one and its dE/dP 7 meV per GPa, though a soft crystal's error per GPa can be many times that."}, "notes": ["Its molecules, chains or layers are only weakly bound to one another, so the modulus, and any slope per GPa, is rough.", "The remaining notes are on the crystal's structure and ground state.", "The gap in r²SCAN+rVV10 is typically 20 to 30% too narrow, by our tests."], "structure": {"cell": {"a": 6.553, "b": 10.271, "c": 6.637, "beta": 115.31}, "sites": [["Na", "4e", 0.0099, 0.1674, 0.4533], ["O", "4e", 0.2073, 0.6851, 0.8303], ["O", "4e", 0.2211, 0.0115, 0.7234], ["H", "4e", 0.2183, 0.5969, 0.7807], ["H", "4e", 0.2434, 0.0405, 0.8714], ["H", "4e", 0.3609, 0.7036, 0.9373], ["H", "4e", 0.3707, 0.5135, 0.2392], ["Br", "4e", 0.2948, 0.1195, 0.2182]], "relaxed_in": "r²SCAN+rVV10", "starting_structure": "a calculated one from the Materials Project"}, "values": {"gap_slope_with_pressure_meV_per_GPa": 155, "gap_slope_with_log_volume_eV": -3.07, "least_direct_gap_slope_with_log_volume_eV": -3.07, "hydrostatic_bulk_modulus_GPa": 19.8}, "ground_state": {"method": "r²SCAN+rVV10", "program": "dft", "energy_above_hull_meV_per_atom": 0, "band_gap_eV": 4.96, "magnetic_order": "none"}, "notes_on_the_results": {"notes": ["With 2% less and more volume (steps of 0.02 in ln V), and the shape and atoms relaxed, the pressure changes by +0.42 and −0.38 GPa, which is a bulk modulus of 19.8 GPa. Each 1% of volume changes a by 0.45%, b by 0.32% and c by 0.36%, and the angles too.", "The r²SCAN+rVV10 gap changes by +61 meV when squeezed and by −61 meV when stretched, so dE/d ln V is −3.07 eV and dE/dP is 154.5 meV per GPa.", "The gap stays direct, so the least direct gap has nearly the same slope."]}, "run_times": {"this_property": ["r²SCAN+rVV10 relaxation in a fixed cell, 7 runs (32 atoms, 96 k-points): from 11 s (1 step) to 28 s (4 steps) on 16 vCPUs (AMD EPYC), summing to 2.4 min.", "r²SCAN+rVV10 single point with band energies, 3 runs (32 atoms, 24 k-points, bands at 34 k-points): 8 to 9 s each on 16 vCPUs (AMD EPYC), summing to 26 s.", "Together these used 46 vCPU-minutes."]}}